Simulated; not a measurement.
{"subject": "CdTe with Cu on 6.25% of the Cd sites (9.0×10²⁰ cm⁻³)", "series": ["Dopants on 6.25% of the Cd sites of CdTe (9.0×10²⁰ cm⁻³)", "Cu on Cd in CdTe"], "host": {"name": "CdTe", "space_group": "F-43m", "conventional_vectors_ang": {"a": [6.517, 0.0, 0.0], "b": [0.0, 6.517, 0.0], "c": [0.0, 0.0, 6.517]}, "about": "Its lattice was relaxed beforehand in our DFT code, with r²SCAN+rVV10.", "conduction_edge_at": "Γ", "valence_edge_at": "Γ"}, "cell": {"about": "One neutral dopant in a periodic cell with the undoped lattice, so the dopants form an ordered array, all of them substitutional, with no pairs, clusters or compensating defects. It doesn't show whether so much can be dissolved, or how much of it would be active in a real sample. In particular, one neutral dopant can't form a negative DX centre by taking another's electron.", "formula": "Cd15Te16Cu", "nearest_dopants_apart_ang": 11.3, "vectors_ang": [[-6.517, 6.517, 6.517], [6.517, -6.517, 6.517], [6.517, 6.517, -6.517]]}, "structure": {"method": "r²SCAN in VASP 6.6.1 (our patched build), on a k-mesh of 3×3×3, through Γ, with our own optimiser. PBEsol first relaxed 6 starts with no symmetry in a cell of 64 atoms: the dopant on its site, with its neighbours moved out or in, with a bond broken in either of two ways, and shaken. r²SCAN then relaxed the lowest few there, each with the symmetry that it nearly had, and the best once more with no symmetry and a bond stretched. The lowest, and up to three others that might be lower at this concentration, were then relaxed in this cell. A form with less symmetry is taken only if it's lower by about 0.03 eV. In r²SCAN, a dopant whose valence differs from the replaced atom's began with a moment, and unless one is given lost it, or was lower without it. A hybrid's own relaxation, which wasn't run, might trap a carrier that this leaves free.", "site": "Cd site, beside 4 Te", "point_group": "-43m", "keeps_the_site's_symmetry": true, "dopant's_move_ang": 0.0, "bonds_ang": ["Te 2.598", "Te 2.598", "Te 2.598", "Te 2.598"], "the_replaced_atom's_bonds_ang": ["Te 2.822", "Te 2.822", "Te 2.822", "Te 2.822"], "atoms_near_the_dopant_ang": ["Cu 0.000 0.000 0.000", "Te -1.500 -1.500 1.500", "Te 1.500 1.500 1.500", "Te 1.500 -1.500 -1.500", "Te -1.500 1.500 -1.500"]}, "lattice_strain": {"method": "r²SCAN in VASP 6.6.1 (our patched build): the doped cell's stress, less the undoped cell's and corrected for the plane waves' cutoff and the forces left on its atoms, over the host's stiffness. This is the strain that would free the cell, to first order, averaged over the dopant's orientations. It includes the free carriers' own effect. The bands below are at the undoped lattice, and the gap's further change is the undoped host's under this strain, in r²SCAN.", "known_error": "Against measured lattices, for 17 dopants in Si, Ge, diamond, GaAs, GaSb and two oxides, the median error in the strain over the dopants' density was 0.25 Å³, or 9%, with every sign right, which passed our check. In those oxides, Nb's in SrTiO₃ was 1% too large, and Sn's in In₂O₃ 37% too small. It has no layered host.", "mean_linear_strain_percent": -0.727, "linear_strain_over_the_dopants'_density_ang3": -8.05, "gap's_further_change_eV": 0.071}, "bands": {"method": "Each method is a self-consistent run in VASP 6.6.1 (our patched build) on the structure above, with a Gaussian smearing of 0.08 eV and no spin–orbit coupling. Our own script unfolds its orbitals by projecting them on the host's Bloch states. A doped cell's band edge is where most of the weight of the host's edge state has gone, so the dopant's own states may lie in the gap beyond it. Where the dopant splits degenerate states, an edge or valley is the mean of those that fold onto one k-point of the cell. Changes are from the same cell with no dopant, and an edge's own shift is against the mean potential at the cores of the host's atoms beyond the dopant's neighbours. A share on an atom is that of the weight within all the atoms' spheres. Carriers count as free where over half of their orbital (or 35%, if that gives a whole number of them) lies on the host's few states nearest the edge, or nearly all on its nearest dozen, and the edge itself holds some. Two filled orbitals that share one such state evenly count as one. The plane waves reach 430 eV, with the PAW files Cd_GW, Cu_GW and Te_GW. The undoped host's Fermi surface for that many carriers comes from fine k-meshes of its primitive cell, in the same method, at 0 K, and gives the rigid bands' values. The unfolded band's shift and slope at 4 pairs of k-points then give the values with the dopant, and those with the same carriers in a uniform background in its place. Those points lie away from the array's Bragg planes, on HSE06's surface for the nearest of 0.5, 1, 2 or 3 carriers in the cell. An ordered array also slows an orbital just by mixing in the host's states that it folds nearby, as a random alloy wouldn't. So the slope is divided by that which the same mixture of up to 14 of the nearest would have in the rigid bands. The Fermi level and the edges keep the array's repulsion between those states, except among nearly level ones, whose mean is taken. The optical mass is ne²/ε₀ωp², with ωp unscreened, so a measured plasma edge lies lower by about √ε∞. It has no enhancement by phonons. None of these functionals has the carriers' dynamical screening, which narrows a real doped crystal's gap, and only the hybrid has part of their exchange. The absorption edge is the lowest vertical transition that the carriers don't block, whether or not it's allowed, with no excitons or band tails. The band that holds no carriers is taken to shift as its edge does. The array folds host states near the valence edge onto each other, and the dopant's self-consistent potential mixes them. The scattering potential is the root-mean-square matrix element between those that first become nearly level, about 0.19 eV from the edge and 0.68 Å⁻¹ apart, times the cell's volume. Where a second band is nearly level at the same wavevector, the mean includes the element with it too, which may be zero by symmetry. In the Born approximation the rate of scattering between them goes as its square. It isn't a mobility, and says nothing of scattering between other states. It's left out where the dopant mixes them strongly with further levels. Levels are from the doped cell's valence edge, and their ranges are over the k-points that were run. The dopant's own are the states with over a quarter of their weight on it, within the energies that were looked at.", "known_error": "The masses missed our check against measured plasma energies: for 10 pairs of host and dopant, HSE06's median error was 32%, and the meta-GGAs' 19 to 34%. In HSE06, Mo in In₂O₃ got no mass, and counts as a miss. P in Ge was within 1%, Sn in In₂O₃ about 10% too light, C in GaAs 45% too heavy, and Nb in SrTiO₃ 65% too light. Two labs' masses for Al in ZnO themselves differ by a factor of 1.8. The rise of the absorption edge, or of the Fermi level over the valence edge, missed our check: for 10 donors in oxides and GaN, HSE06's was always above the measured one, by a median of 0.24 eV, or 82%, and the meta-GGAs' by 0.23 to 0.29 eV. It had the right order in 39 of the 41 pairs of one lab's samples that differ by over 0.05 eV. The gap's narrowing by carriers missed our check: for Si in β-Ga₂O₃ and Zn in GaAs, HSE06 gave only about 12% of that inferred from measurements, and the meta-GGAs about 5%. In our tests on F in ZnO and Al in Si, a cutoff of 620 eV with finer grids moved the meta-GGAs' change of gap, Fermi level and mass by at most 1%. For Al in 54 atoms of Si, a finer k-mesh moved HSE06's by 3%, 1% and under 1%. The array's shape matters. For 147 dopants in two shapes of cell, scaled to one concentration, r²SCAN's change of gap differed by a median of 0.012 eV (28% of it), and for one in ten by over 0.04 eV, or more than its own size. Between two shapes of cell, for 120 donors and acceptors in r²SCAN, the dopant's effect on the Fermi level differed by a median of 0.006 eV (2% of its depth), and for one in ten by over 0.04 eV (9%). Its effect on the mass differed by under 4% of the mass for nine in ten. ", "HSE06, a screened hybrid": {"k_mesh": "2×2×2, shifted off Γ", "spin": "It was started with a moment, and the array's moments are all parallel. An edge's level is the two spins' mean.", "outcome": "Each dopant gives 1 free hole to the host's valence band, or 9.0×10²⁰ cm⁻³.", "moment_bohr_magnetons": {"in_the_dopant's_sphere": 0.12, "in_its_neighbours'": 0.36}, "undoped_gap_eV": 1.545, "gap_change_eV": -0.118, "conduction_edge": {"shift_eV": 0.041, "weight_kept_percent": 100, "on_the_dopant_percent": 1.8, "minority_spin_over_majority_eV": 0.005}, "valence_edge": {"shift_eV": 0.158, "weight_kept_percent": 89, "on_the_dopant_percent": 8.4, "split_in_the_minority_spin_between": [{"shift_eV": -0.546, "weight_percent": 8}, {"shift_eV": 0.236, "weight_percent": 89}], "minority_spin_over_majority_eV": 0.156}, "free_holes": {"with_the_dopant": {"fermi_level_below_the_valence_edge_eV": 0.162, "fermi_level_below_the_conduction_edge_eV": 1.59, "optical_mass_in_electron_masses": 0.618, "unscreened_plasma_energy_eV": 1.42}, "undoped_in_a_uniform_background": {"gap_change_eV": 0.003, "fermi_level_below_the_valence_edge_eV": 0.209, "absorption_edge's_rise_eV": 0.382, "optical_mass_in_electron_masses": 0.61, "unscreened_plasma_energy_eV": 1.43}, "undoped_with_rigid_bands": {"fermi_level_below_the_valence_edge_eV": 0.206, "absorption_edge's_rise_eV": 0.376, "optical_mass_in_electron_masses": 0.609, "unscreened_plasma_energy_eV": 1.43, "states_at_the_fermi_level_per_eV_cm3": 6.9e+21}}, "band_at_the_fermi_surface": {"slope_over_the_undoped_band's": 1.0, "at_each_pair_of_k_points": [1.0, 1.0, 1.0, 0.99], "with_only_the_seven_nearest_put_down_to_the_array": 0.98, "with_the_array's_own_slowing": 0.91, "weight_kept_percent": 78, "on_the_dopant_percent": 11.0, "mostly_in_its_shell": "d", "on_the_replaced_atom_when_undoped_percent": 1.0}, "scattering_potential_for_holes_eV_ang3": 120.0}, "r²SCAN, a meta-GGA": {"k_mesh": "6×6×6, shifted off Γ", "spin": "It was started with a moment, and lost it.", "outcome": "Each dopant gives 1 free hole to the host's valence band, or 9.0×10²⁰ cm⁻³.", "undoped_gap_eV": 1.211, "gap_change_eV": -0.142, "conduction_edge": {"shift_eV": 0.041, "weight_kept_percent": 100, "on_the_dopant_percent": 2.0}, "valence_edge": {"shift_eV": 0.182, "weight_kept_percent": 86, "on_the_dopant_percent": 16.0, "split_between": [{"shift_eV": -0.51, "weight_percent": 10}, {"shift_eV": 0.182, "weight_percent": 86}]}, "free_holes": {"with_the_dopant": {"fermi_level_below_the_valence_edge_eV": 0.153, "fermi_level_below_the_conduction_edge_eV": 1.223, "optical_mass_in_electron_masses": 0.667, "unscreened_plasma_energy_eV": 1.37}, "undoped_in_a_uniform_background": {"gap_change_eV": 0.028, "fermi_level_below_the_valence_edge_eV": 0.196, "absorption_edge's_rise_eV": 0.39, "optical_mass_in_electron_masses": 0.636, "unscreened_plasma_energy_eV": 1.4}, "undoped_with_rigid_bands": {"fermi_level_below_the_valence_edge_eV": 0.198, "absorption_edge's_rise_eV": 0.364, "optical_mass_in_electron_masses": 0.63, "unscreened_plasma_energy_eV": 1.41, "states_at_the_fermi_level_per_eV_cm3": 7.1e+21}, "rigid_bands'_change_with_spin_orbit_coupling": {"fermi_level's_depth_eV": 0.146, "optical_mass_percent": 16}}, "band_at_the_fermi_surface": {"slope_over_the_undoped_band's": 0.94, "at_each_pair_of_k_points": [0.94, 0.95, 0.95, 0.94], "with_only_the_seven_nearest_put_down_to_the_array": 0.92, "with_the_array's_own_slowing": 0.83, "weight_kept_percent": 66, "on_the_dopant_percent": 21.0, "mostly_in_its_shell": "d", "on_the_replaced_atom_when_undoped_percent": 1.0}, "scattering_potential_for_holes_eV_ang3": 140.0, "dopant's_own_levels": [{"shell": "d", "lies": "in the valence band", "mean_eV": -0.49, "range_eV": [-0.72, -0.27], "filled_percent": 100, "on_the_dopant_percent": 34}], "energies_looked_at_eV": [-1.3, 4.6], "notes": ["It may also have a state with a moment, as another method does. Their energies weren't compared.", "The mass with the dopant is rough, and may change much with the cell, since the band keeps only 66% of its weight at the sampled k-points."]}, "TASK, a meta-GGA made for band gaps": {"k_mesh": "6×6×6, shifted off Γ", "spin": "It was started with a moment, and the array's moments are all parallel. An edge's level is the two spins' mean.", "outcome": "Each dopant gives 1 free hole to the host's valence band, or 9.0×10²⁰ cm⁻³.", "moment_bohr_magnetons": {"in_the_dopant's_sphere": 0.07, "in_its_neighbours'": 0.13}, "undoped_gap_eV": 1.994, "conduction_edge": {"shift_eV": 0.038, "weight_kept_percent": 100, "on_the_dopant_percent": 1.9, "minority_spin_over_majority_eV": -0.005}, "valence_edge": {"shift_eV": 0.214, "weight_kept_percent": 81, "on_the_dopant_percent": 19.0, "split_in_the_minority_spin_between": [{"shift_eV": -0.471, "weight_percent": 16}, {"shift_eV": 0.248, "weight_percent": 80}], "minority_spin_over_majority_eV": 0.068}, "free_holes": {"with_the_dopant": {"fermi_level_below_the_valence_edge_eV": 0.138, "fermi_level_below_the_conduction_edge_eV": 1.955, "absorption_edge's_rise_eV": 0.07, "optical_mass_in_electron_masses": 0.704, "unscreened_plasma_energy_eV": 1.33}, "undoped_in_a_uniform_background": {"gap_change_eV": 0.033, "fermi_level_below_the_valence_edge_eV": 0.198, "absorption_edge's_rise_eV": 0.385, "optical_mass_in_electron_masses": 0.64, "unscreened_plasma_energy_eV": 1.4}, "undoped_with_rigid_bands": {"fermi_level_below_the_valence_edge_eV": 0.199, "absorption_edge's_rise_eV": 0.353, "optical_mass_in_electron_masses": 0.634, "unscreened_plasma_energy_eV": 1.4, "states_at_the_fermi_level_per_eV_cm3": 7.1e+21}}, "band_at_the_fermi_surface": {"slope_over_the_undoped_band's": 0.91, "at_each_pair_of_k_points": [0.91, 0.92, 0.92, 0.91], "with_only_the_seven_nearest_put_down_to_the_array": 0.88, "with_the_array's_own_slowing": 0.78, "weight_kept_percent": 62, "on_the_dopant_percent": 25.0, "mostly_in_its_shell": "d", "on_the_replaced_atom_when_undoped_percent": 1.1}, "scattering_potential_for_holes_eV_ang3": 160.0, "dopant's_own_levels": [{"shell": "d", "lies": "in the valence band", "spin": "minority", "mean_eV": -1.27, "range_eV": [-1.71, -0.83], "filled_percent": 100, "on_the_dopant_percent": 33}, {"shell": "d", "lies": "in the valence band", "spin": "majority", "mean_eV": -0.51, "range_eV": [-0.75, -0.23], "filled_percent": 100, "on_the_dopant_percent": 33}, {"shell": "d", "lies": "in the valence band", "spin": "minority", "mean_eV": -0.33, "range_eV": [-0.53, -0.04], "filled_percent": 88, "on_the_dopant_percent": 39}], "energies_looked_at_eV": [-1.3, 5.3], "notes": ["The mass with the dopant is rough, and may change much with the cell, since the band keeps only 58% of its weight at the sampled k-points."]}, "LAK, a meta-GGA made for gaps and bonding": {"k_mesh": "6×6×6, shifted off Γ", "spin": "It was started with a moment, and lost it.", "outcome": "Each dopant gives 1 free hole to the host's valence band, or 9.0×10²⁰ cm⁻³.", "undoped_gap_eV": 1.412, "gap_change_eV": -0.163, "conduction_edge": {"shift_eV": 0.034, "weight_kept_percent": 100, "on_the_dopant_percent": 2.0}, "valence_edge": {"shift_eV": 0.197, "weight_kept_percent": 85, "on_the_dopant_percent": 17.0, "split_between": [{"shift_eV": -0.496, "weight_percent": 11}, {"shift_eV": 0.197, "weight_percent": 85}]}, "free_holes": {"with_the_dopant": {"fermi_level_below_the_conduction_edge_eV": 1.398, "optical_mass_in_electron_masses": 0.679, "unscreened_plasma_energy_eV": 1.35}, "undoped_in_a_uniform_background": {"gap_change_eV": 0.014, "fermi_level_below_the_valence_edge_eV": 0.195, "absorption_edge's_rise_eV": 0.373, "optical_mass_in_electron_masses": 0.642, "unscreened_plasma_energy_eV": 1.39}, "undoped_with_rigid_bands": {"fermi_level_below_the_valence_edge_eV": 0.197, "absorption_edge's_rise_eV": 0.36, "optical_mass_in_electron_masses": 0.636, "unscreened_plasma_energy_eV": 1.4, "states_at_the_fermi_level_per_eV_cm3": 7.2e+21}}, "band_at_the_fermi_surface": {"slope_over_the_undoped_band's": 0.94, "at_each_pair_of_k_points": [0.94, 0.94, 0.94, 0.93], "with_only_the_seven_nearest_put_down_to_the_array": 0.91, "with_the_array's_own_slowing": 0.81, "weight_kept_percent": 64, "on_the_dopant_percent": 23.0, "mostly_in_its_shell": "d", "on_the_replaced_atom_when_undoped_percent": 1.1}, "scattering_potential_for_holes_eV_ang3": 140.0, "dopant's_own_levels": [{"shell": "d", "lies": "in the valence band", "mean_eV": -0.45, "range_eV": [-0.71, -0.19], "filled_percent": 99, "on_the_dopant_percent": 34}], "energies_looked_at_eV": [-1.3, 4.7], "notes": ["It may also have a state with a moment, as another method does. Their energies weren't compared.", "The mass with the dopant is rough, and may change much with the cell, since the band keeps only 64% of its weight at the sampled k-points."]}}, "run_times": ["PBEsol relaxation of a doped cell in VASP, 6 runs (64 atoms): 301 to 726 s each on 16 vCPUs (AMD EPYC, Intel Xeon).", "r²SCAN relaxation of a doped cell in VASP, 3 runs (64 atoms): 1,531 to 9,826 s each on 32 vCPUs (AMD EPYC, Intel Xeon).", "r²SCAN relaxation of a doped cell in VASP, 2 runs (32 atoms): 337 to 384 s each on 16 vCPUs (Intel Xeon).", "r²SCAN bands of the doped cell in VASP, 2 runs (32 atoms): 645 to 1,181 s each on 32 vCPUs (AMD EPYC).", "r²SCAN stress of the doped cell in VASP (32 atoms): 1,158 s on 32 vCPUs (AMD EPYC).", "r²SCAN stress of the undoped cell in VASP (32 atoms): 1,680 s on 16 vCPUs (AMD EPYC).", "r²SCAN bands of the undoped cell in VASP (32 atoms): 621 s on 32 vCPUs (AMD EPYC).", "r²SCAN bands of the undoped cell with carriers in a uniform background in VASP (32 atoms): 386 s on 32 vCPUs (AMD EPYC).", "TASK bands of the doped cell in VASP (32 atoms): 3,206 s on 32 vCPUs (AMD EPYC).", "TASK bands of the undoped cell in VASP (32 atoms): 658 s on 32 vCPUs (Intel Xeon).", "TASK bands of the undoped cell with carriers in a uniform background in VASP (32 atoms): 483 s on 32 vCPUs (Intel Xeon).", "LAK bands of the doped cell in VASP (32 atoms): 1,241 s on 32 vCPUs (Intel Xeon).", "LAK bands of the undoped cell in VASP (32 atoms): 987 s on 32 vCPUs (AMD EPYC).", "LAK bands of the undoped cell with carriers in a uniform background in VASP (32 atoms): 795 s on 32 vCPUs (AMD EPYC).", "HSE06 bands of the doped cell in VASP (32 atoms): 8,359 s on 32 vCPUs (Intel Xeon).", "HSE06 bands of the undoped cell in VASP (32 atoms): 1,873 s on 32 vCPUs (Intel Xeon).", "HSE06 bands of the undoped cell with carriers in a uniform background in VASP (32 atoms): 2,007 s on 32 vCPUs (AMD EPYC)."]}